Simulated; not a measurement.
{"material": "anatase TiO₂ with 1 Mg for Ti and 2 Sb for Ti in 16 formula units, in the lowest arrangement found, stress-free", "wanted": "its permittivity, soft modes and gap, as a capacitor's dielectric", "series": ["anatase TiO₂ with 1 Mg for Ti in 16 formula units, made neutral, in the lowest arrangement found, stress-free: what makes it neutral changes", "anatase TiO₂ with 1 Mg for Ti and 2 M for Ti in 16 formula units, in the lowest arrangement found, stress-free: M changes", "anatase TiO₂ with n times 1 Mg for Ti and 2 Sb for Ti, in the lowest arrangement found, stress-free: the share changes", "anatase TiO₂ with 1 M for Ti and 2 Sb for Ti in 16 formula units, in the lowest arrangement found, stress-free: M changes"], "method": "Plane-wave PAW DFT in VASP 6.6.1 (a patched build, r10), at 0 K and without spin, in a neutral periodic cell, Ti₁₃MgSb₂O₃₂. It has a cutoff of 600 eV, mostly the GW potentials, a correction for Pulay stress, and 4 k-points, moved a quarter of a step off Γ. The learned potential PET-MAD relaxed all 23 distinct arrangements of the added and missing atoms. It then searched for distortions from 197 shaken starts, and PBEsol relaxed its lowest 6 minima and went on from the lowest. The arrangements had two searches, of which the second and longer favoured symmetric ones, and replaced the first only if PBEsol put it 3 meV per formula unit lower. Each functional relaxed the atoms and the lattice itself, and went on downhill wherever a vibration at Γ was unstable, alone or with a strain, whose stiffness was taken from the learned potential. So only distortions with this cell's period were tried. Force constants are by central differences: along all 141 directions in PBEsol, and along the soft and polar ones (19 in r²SCAN+rVV10 and 20 in the LDA) in the others, with PBEsol's between the rest. Optical permittivities and Born charges are by perturbation theory, which VASP doesn't have for meta-GGAs. So each permittivity that is labelled r²SCAN+rVV10 has that functional's structure and forces, but PBEsol's optical part and Born charges on that structure. For fields of 1 MV/cm, the atoms are relaxed at fixed strain under the field's forces on their zero-field Born charges, with the symmetry that the field leaves. Gaps are on a finer mesh through Γ. A hybrid's is for the r²SCAN+rVV10 structure, as PBEsol's gap there plus the hybrid's change from it on a coarse mesh. The dielectric-dependent hybrid is PBE0 with its share of exact exchange set to 1 over PBEsol's mean optical permittivity there.", "definitions": "Permittivities are relative and at fixed strain, for one domain with classical ions at 0 K, and have no part from moving walls, hopping defects or carriers. a, b and c are the conventional axes of the ideal anatase structure, as this cell deforms them. Where it shears them, values along a, b and c are along the three perpendicular directions that lie nearest to them. A mean is a third of the trace. A numerical range is for every force constant being 0.1 eV/Å² stiffer or softer, and a permittivity is given as over a value where a direction that carries a dipole is too flat to resolve. The permittivity between two fields is the change in electric displacement over the change in field, each applied to the relaxed cell. An axis's soft mode is the lowest transverse vibration that gives at least a tenth of the ions' permittivity along it, or else the one that gives most. Where several give about a tenth, a slight change in the forces can change which that is. A negative frequency is an imaginary one. A polar distortion is one that allows a polarisation which the ions on their ideal sites wouldn't, and may be only a dopant's off-centring. Shifts are from the nearest ideal sites, less the anions' mean shift. Their polarisation has no part from the electrons, and includes that of the atoms that move around a dopant or vacancy, which isn't ferroelectricity. Space groups hold within 0.012 Å, and coordinations are Hoppe's effective ones. A cell's framework is the bonds of the cations on Ti's sites, up to 1.3 times each one's mean length. The cell counts as its phase while it keeps most of the ideal framework's bonds, gains few others, and keeps roughly its shape, so it may be tilted, distorted, or rebuilt around a dopant.", "known_errors": ["Against measurements, where the first method is judged by marks that were set beforehand. In these checks alone, a cell with any polar distortion counts as having a 1/ε of 0, since none of the measured crystals is ferroelectric.", "1/ε of rutile, anatase, SnO₂ and GeO₂ at room temperature, in r²SCAN+rVV10, PBEsol and the LDA: 7 values are off by a mean 27%, 31% and 21%, or with signs −23%, −31% and −19% (mark 20%). That misses.", "1/ε of rutile, titanates and BaZrO₃ under 50 K, in r²SCAN+rVV10, PBEsol and the LDA: 6 values are off by a mean 32%, 49% and 31%, or with signs −27%, −49% and −2.7% (mark 20%). That misses.", "1/ε between undoped oxides or their axes, in r²SCAN+rVV10, PBEsol and the LDA: 20 changes are off by 23%, 24% and 26% of their mean size (mark 50%); the sign is right in 20, 20 and 20 of 20 (mark 80%). That passes. Scored again afterwards, with each polar cell's own permittivity: 20 changes are off by 24%, 26% and 26% of their mean size; the sign is right in 20, 19 and 20 of 20.", "1/ε with doping or alloying, in rutile, perovskites and MgO, where Al in rutile has only a sign, in r²SCAN+rVV10, PBEsol and the LDA: 7 changes are off by 132%, 122% and 136% of their mean size (mark 50%); the sign is right in 8, 5 and 7 of 10 (mark 80%). That misses. Scored again afterwards, with each polar cell's own permittivity: 7 changes are off by 62%, 72% and 63% of their mean size; the sign is right in 8, 6 and 7 of 10.", "SrTiO₃'s permittivity between ±1 MV/cm at room temperature, from a fit that is probably extrapolated, and which of two directions in rutile a field lowers more, in r²SCAN+rVV10, PBEsol and the LDA: 1 value is off by 39%, 54% and 17%, or with signs 39%, 54% and 17% (mark 30%); the sign is right in 1, 1 and 1 of 1 (mark 100%). That misses.", "Undoped oxides' soft modes at room temperature, in r²SCAN+rVV10, PBEsol and the LDA: 11 values are off by a mean 17%, 27% and 15%, or with signs −14%, −27% and −9% (mark 15%). That misses.", "Undoped oxides' lattice constants at room temperature, in r²SCAN+rVV10, PBEsol and the LDA: 12 values are off by a mean 0.2%, 0.3% and 1.2%, or with signs −0.2%, −0.3% and −1.2% (mark 0.5%). That passes.", "Undoped oxides' optical permittivity, which for the first method is PBEsol's on its structure, in r²SCAN+rVV10, PBEsol and the LDA: 7 values are off by a mean 15%, 16% and 15%, or with signs 15%, 16% and 15% (mark 10%). That misses.", "Undoped oxides' gaps, mostly optical ones, in HSE06, the dielectric-dependent hybrid, r²SCAN+rVV10, PBEsol and the LDA: 18 values are off by a mean 8%, 6%, 29%, 42% and 40%, or with signs −2.6%, 3.0%, −29%, −42% and −40% (mark 10%); 11 changes are off by 38%, 20%, 38%, 48% and 43% of their mean size (mark 50%); the sign is right in 10, 11, 10, 9 and 10 of 11 (mark 80%). That passes.", "A ferroelectric cell's permittivity is that of one frozen domain. So a dopant or strain that makes it more polar can lower it here, and yet raise it at room temperature, by bringing the Curie point nearer. No such permittivity has a check against measurements.", "A finer k-mesh moved a soft mode's force constant by up to 0.1 eV/Å² in rutile, anatase and SrTiO₃, which is about 3% of a permittivity of 100, and 30% of one of 1,000. Equivalent axes can differ by as much. Four cases were repeated whole on finer meshes, which moved their gaps by under 1%.", "In the first 63 repeats in Quantum ESPRESSO, with other potentials, PBEsol's 1/ε differed by a median 3%. Soft crystals differed more: KTaO₃'s permittivity was about 330 here and 2,500 there, and BaO's 109 and 75.", "A doped cell is one arrangement, and not an average over them. So the arrangement, and the cell's shape, can decide the sign of a change, and of a trend with the share.", "The learned potential slightly favours polar forms. Of the first 135 cells that were searched again from another seed, two ended lower, by 1 and 4 meV per formula unit. "], "static_permittivity_along_a_b_c": {"r²SCAN+rVV10": [45.0, 45.0, 22.2], "PBEsol": [50.5, 50.5, 23.4], "LDA": [41.0, 41.0, 21.9]}, "mean_static_permittivity": {"r²SCAN+rVV10": 37.4, "PBEsol": 41.5, "LDA": 34.6}, "optical_permittivity_along_a_b_c": {"PBEsol on the r²SCAN+rVV10 structure": [6.03, 6.03, 5.71], "PBEsol": [6.01, 6.01, 5.72], "LDA": [6.03, 6.03, 5.72]}, "along b (the most polarisable axis in PBEsol)": {"static_permittivity's_numerical_range": {"r²SCAN+rVV10": [44.2, 45.8], "PBEsol": [49.5, 51.7], "LDA": [40.3, 41.6]}, "permittivity_between_fields_of_±1_MV_per_cm": {"r²SCAN+rVV10": 44.3, "PBEsol": 49.3, "LDA": 40.6}, "polarisation_gained_in_each_field_uC_per_cm2": {"r²SCAN+rVV10": [3.85, 3.82], "PBEsol": [4.29, 4.26], "LDA": [3.5, 3.51]}, "energy_stored_in_each_field_J_per_cm3": {"r²SCAN+rVV10": [1.91, 1.89], "PBEsol": [2.12, 2.1], "LDA": [1.74, 1.75]}}, "soft_mode_along_a_b_c_per_cm": {"r²SCAN+rVV10": [257, 257, 322], "PBEsol": [244, 244, 309], "LDA": [256, 256, 327]}, "its_share_of_the_ions'_permittivity": {"r²SCAN+rVV10": [0.18, 0.18, 0.28], "PBEsol": [0.13, 0.13, 0.31], "LDA": [0.18, 0.18, 0.2]}, "the_cell's_lowest_and_highest_optical_vibration_per_cm": {"PBEsol": [66, 840]}, "gap_eV": {"r²SCAN+rVV10": 2.75, "PBEsol": 2.36, "LDA": 2.35, "HSE06": 3.94, "dielectric-dependent hybrid": 3.91}, "dielectric-dependent_hybrid's_share_of_exact_exchange": 0.169, "space_group": {"r²SCAN+rVV10": "C2, whose arrangement is itself polar", "PBEsol": "C2, whose arrangement is itself polar", "LDA": "C2, whose arrangement is itself polar"}, "a_b_c_A": {"r²SCAN+rVV10": [3.799, 3.799, 9.622], "PBEsol": [3.799, 3.799, 9.667], "LDA": [3.769, 3.769, 9.576]}, "angles_deg": {"r²SCAN+rVV10": [90.0, 90.0, 90.0], "PBEsol": [90.0, 90.0, 90.0], "LDA": [90.0, 90.0, 90.0]}, "volume_per_formula_unit_A3": {"r²SCAN+rVV10": 34.72, "PBEsol": 34.87, "LDA": 34.01}, "mean_polar_shift_of_Ti_along_a_b_c_A": {"r²SCAN+rVV10": [0.01, 0.01, 0.0], "PBEsol": [0.01, 0.01, 0.0], "LDA": [0.01, 0.01, 0.0]}, "polarisation_of_the_ions'_shifts_by_formal_charges_uC_per_cm2": {"r²SCAN+rVV10": 1.5, "PBEsol": 1.7, "LDA": 1.6}, "what_explains_them_in_r²SCAN+rVV10": {"by_element": {"Sb": {"mean_bond_A": 1.964, "shortest_bond_A": 1.932, "coordination": 6.0, "largest_shift_A": 0.02, "mean_PBEsol_born_charge_along_a_b_c_e": [5.93, 5.93, 4.83]}, "Ti": {"mean_bond_A": 1.946, "shortest_bond_A": 1.852, "coordination": 5.9, "largest_shift_A": 0.09, "mean_PBEsol_born_charge_along_a_b_c_e": [6.07, 6.07, 5.51]}, "Mg": {"mean_bond_A": 2.047, "shortest_bond_A": 2.016, "coordination": 5.9, "largest_shift_A": 0.02, "mean_PBEsol_born_charge_along_a_b_c_e": [2.49, 2.49, 2.33]}, "O": {"largest_shift_A": 0.11, "mean_PBEsol_born_charge_along_a_b_c_e": [-2.92, -2.92, -2.61]}}, "framework's_bonds": {"ideal": 96, "lost": 0, "new": 0}, "valence_edge": {"over_the_mean_potential_at_the_oxygen_cores_eV": 122.27, "elements'_shares": {"O": 0.97}}, "conduction_edge": {"over_the_mean_potential_at_the_oxygen_cores_eV": 125.02, "elements'_shares": {"Ti": 0.97}}}, "changes": {"from": "anatase TiO₂, stress-free", "1000 over the mean static permittivity": {"r²SCAN+rVV10": 5.7, "PBEsol": 4.8, "LDA": 6.5, "methods_agree_on_the_sign": "yes"}, "the permittivity between fields of ±1 MV/cm along the most polarisable axis": {"r²SCAN+rVV10": -13.0, "PBEsol": -13.3, "LDA": -12.5, "methods_agree_on_the_sign": "yes"}, "the gap, in eV": {"r²SCAN+rVV10": 0.2, "PBEsol": 0.22, "LDA": 0.24, "HSE06": 0.25, "dielectric-dependent hybrid": 0.41, "methods_agree_on_the_sign": "yes"}}, "r²SCAN+rVV10_structure": {"cell_A": [[7.599, 0.0, 0.0], [0.0, 7.599, 0.0], [0.001, -0.001, 9.622]], "fractional_positions": {"Sb": "0.9987 0.9984 0.9987; 0.7484 0.2487 0.5013", "Ti": "0.2523 0.2504 0.5063; 0.0078 0.2578 0.2500; 0.2558 0.9978 0.7482; 0.0004 0.5023 0.9937; 0.2524 0.7493 0.4990; 0.9981 0.7449 0.2577; 0.2531 0.5031 0.7500; 0.5040 0.9972 0.9978; 0.4949 0.2481 0.2423; 0.4993 0.5024 0.0010; 0.7472 0.7540 0.5022; 0.5002 0.7502 0.2500; 0.7478 0.5058 0.7518", "Mg": "0.7478 0.9978 0.7500", "O": "0.0019 0.9996 0.2061; 0.2525 0.2518 0.7055; 0.0037 0.2483 0.4560; 0.2521 0.0018 0.9650; 0.2507 0.9993 0.5432; 0.9983 0.2537 0.0440; 0.2497 0.2517 0.2929; 0.0094 0.9985 0.7961; 0.0017 0.4997 0.2071; 0.2523 0.7480 0.7060; 0.0007 0.7510 0.4562; 0.2504 0.4975 0.9574; 0.2475 0.5004 0.5426; 0.0015 0.7450 0.0436; 0.2498 0.7478 0.2933; 0.0018 0.5025 0.7945; 0.4974 0.9995 0.2102; 0.7485 0.2594 0.7039; 0.4950 0.2515 0.4564; 0.7473 0.9981 0.9684; 0.7481 0.9973 0.5316; 0.5010 0.2507 0.0438; 0.7496 0.2519 0.2939; 0.4903 0.9982 0.8004; 0.4978 0.4998 0.2067; 0.7482 0.7403 0.6996; 0.4983 0.7480 0.4562; 0.7493 0.5007 0.9568; 0.7518 0.5021 0.5350; 0.4980 0.7483 0.0438; 0.7495 0.7474 0.2898; 0.4980 0.5023 0.7940"}}, "run_times": ["a search with the learned potential PET-MAD (48 atoms): 212 s on 16 vCPUs (AMD EPYC).", "a search with the learned potential PET-MAD (48 atoms): 245 s on 32 vCPUs (Intel Xeon).", "PBEsol relaxation in VASP, 7 runs (48 atoms): 262 to 801 s each on 32 vCPUs (AMD EPYC, Intel Xeon).", "PBEsol forces on displaced atoms in VASP, 6 runs (48 atoms): 1,935 to 2,654 s each on 32 vCPUs (AMD EPYC, Intel Xeon).", "r²SCAN+rVV10 relaxation in VASP (48 atoms): 2,229 s on 32 vCPUs (Intel Xeon).", "PBEsol permittivity and Born charges by perturbation theory in VASP, 2 runs (48 atoms): 1,978 to 4,039 s each on 32 vCPUs (AMD EPYC).", "r²SCAN+rVV10 forces on displaced atoms in VASP, 4 runs (48 atoms): 1,262 to 2,265 s each on 32 vCPUs (AMD EPYC).", "r²SCAN+rVV10 relaxation under constant forces in VASP, 2 runs (48 atoms): 859 to 957 s each on 32 vCPUs (AMD EPYC, Intel Xeon).", "r²SCAN+rVV10 levels on a fine mesh in VASP (48 atoms): 1,060 s on 32 vCPUs (Intel Xeon).", "PBEsol relaxation under constant forces in VASP, 2 runs (48 atoms): 192 to 361 s each on 32 vCPUs (AMD EPYC, Intel Xeon).", "PBEsol levels on a fine mesh in VASP, 2 runs (48 atoms): 861 to 1,148 s each on 32 vCPUs (AMD EPYC).", "LDA relaxation in VASP (48 atoms): 298 s on 32 vCPUs (AMD EPYC).", "LDA forces on displaced atoms in VASP, 2 runs (48 atoms): 239 to 2,506 s each on 32 vCPUs (AMD EPYC).", "LDA permittivity and Born charges by perturbation theory in VASP (48 atoms): 2,165 s on 32 vCPUs (AMD EPYC).", "LDA relaxation under constant forces in VASP, 2 runs (48 atoms): 264 to 273 s each on 32 vCPUs (AMD EPYC).", "LDA levels on a fine mesh in VASP (48 atoms): 896 s on 32 vCPUs (AMD EPYC).", "HSE06 single point in VASP (48 atoms): 1,157 s on 32 vCPUs (AMD EPYC).", "dielectric-dependent hybrid single point in VASP (48 atoms): 1,733 s on 32 vCPUs (Intel Xeon)."]}